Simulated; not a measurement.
{"formula": "CeGdO2Br2", "space_group": "P4mm", "property": "refractive index and optical absorption", "method": {"name": "r²SCAN+rVV10 by independent particles, moved to HSE06's gap, without excitons, local fields, phonons or spin–orbit coupling", "program": "dft", "known_error": "We have no test on magnets, and in our tests on 54 other crystals with direct gaps over 1.2 eV, it missed the refractive index measured below the gap by 3% on average."}, "notes": ["Spin–orbit coupling, which is left out, splits a partly filled f shell, and may change the gap and this spectrum markedly.", "The onsets share the error of HSE06's gap. We have no test on such magnets, and in our tests on 44 magnetic insulators of 3d metals HSE06 missed the measured gap by 0.7 eV on average.", "The remaining notes are on the crystal's structure and ground state.", "r²SCAN leaves the 4f electron of trivalent Ce at the Fermi level, which can make an insulator a metal. A partly filled 4f shell has several states in r²SCAN, and a calculation can end in one that is up to 0.1 eV per atom above the lowest.", "Beside the open 4f shell of trivalent Ce, Eu or Yb, the gap in r²SCAN+rVV10 usually opens at the 4f levels, and was 4 to 8 times too narrow in our tests on five oxides.", "r²SCAN+rVV10 can choose the wrong magnetic order, or give one to a crystal that really has none."], "caution": "Some of these results are doubtful; see the notes after them.", "structure": {"cell": {"a": 3.986, "c": 7.71}, "sites": [["Ce", "1a", 0, 0, 0], ["Gd", "1b", 0.5, 0.5, 0.3046], ["O", "2c", 0.5, 0, 0.1598], ["Br", "1a", 0, 0, 0.5059], ["Br", "1b", 0.5, 0.5, 0.8013]], "relaxed_in": "r²SCAN+rVV10", "starting_structure": "a calculated one from the Open Quantum Materials Database"}, "values": {"refractive_index_at_long_wavelengths": 1.94, "electronic_permittivity": 3.76, "refractive_index_at_589_nm": 1.97, "refractive_index_at_589_nm_by_polarisation": {"across c": 1.98, "along c": 1.93}, "birefringence_at_long_wavelengths": 0.059, "birefringence_at_589_nm": 0.062, "abbe_number": 50, "onset_of_direct_absorption_at_1_per_μm_eV": 4.07, "onset_above_band_gap_eV": 0.69, "onset_of_direct_absorption_at_10_per_μm_eV": 7.24, "direct_absorption_at_589_nm_per_μm": 0, "efficiency_of_an_ideal_solar_cell_0.5_μm_thick_by_direct_absorption_percent": 0.3}, "ground_state": {"method": "r²SCAN+rVV10", "program": "dft", "energy_above_hull_meV_per_atom": 12, "magnetic_order": "ferrimagnetic", "kind_of_order_is_decided_in_this_method": false}, "notes_on_the_results": {"notes": ["Every transition is moved up by 2.84 eV, which makes the least direct gap 3.39 eV, as in HSE06. That is also its band gap, to within 0.02 eV.", "The transition across r²SCAN+rVV10's least direct gap, at Γ, is forbidden or nearly so: its Kane energy 2|p|²/m is under 0.01 eV. No transition at that point up to 3.0 eV higher has a mean Kane energy of 1 eV.", "Direct absorption that is under 1 per μm, but can still matter in a thick piece, begins at the least direct gap of 3.39 eV.", "Some polarisation reaches 1 per μm at 3.86 eV, and at 4.19 eV all of them do, a spread of 0.34 eV. By axis, it is first reached at 3.88 eV across c and 4.19 eV along c. In between, the strongest absorption falls back to 1.0 per μm, at 3.98 eV.", "Up to 10 eV, the mean ε₂, smoothed by 0.1 eV, has a peak of 0.18 at 4.2 eV.", "The shift exceeds the gap that it corrects, so the strength of the absorption near the edge is uncertain. Where that absorption is strong, the index is uncertain too, even at long wavelengths. In a magnet one shift for all transitions is crude, and those within an ion's own shell, which colour many such crystals, are missing. Its magnetic order, with its orbitals, has less symmetry than the given structure, and so adds to any difference between polarisations. Domains, or warmth, would average that part out. Local fields would lower the index and the absorption most for light polarised perpendicular to its layers. In our tests on four layered semiconductors, that index less the one within the layers was 0.2 to 0.6 too high, so a large birefringence may be half the real one, and a small one many times too small or of the wrong sign. r²SCAN+rVV10 misplaces the f levels of Ce and Gd, so the transitions from or to them are unreliable.", "The order of its spins splits polarisations that the given structure makes alike, so the spread of the onsets is unsure, and the birefringence may owe something to that order.", "The remaining notes are on the crystal's structure and ground state.", "The magnetic order is undecided, since the lowest states are too close to rank with confidence.", "The gap depends on the order: in r²SCAN+rVV10 and on the same k-points, another state, with opposed spins and no net moment, has a gap that is 0.16 eV wider."]}, "run_times": {"this_property": ["HSE06 single point (6 atoms, 64 k-points, spin-polarised): 54 s on 16 vCPUs (AMD EPYC).", "r²SCAN+rVV10 single point with independent-particle optics, 2 runs (6 atoms, 294 k-points, spin-polarised): 2.7 min (1 k-point for the optics, 34 empty bands) and 4.7 min (49 empty bands, k·p interpolation between the k-points) on 16 vCPUs (AMD EPYC).", "Together these used 2.2 vCPU-hours."]}}